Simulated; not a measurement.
{"formula": "Li3N", "space_group": "P6_3/mmc", "property": "elastic stiffness", "method": {"name": "r²SCAN, from the stresses under strains of about 1% with the atoms relaxed, at 0 K", "program": "dft", "known_error": "In our tests of r²SCAN on semiconductors and insulators without moments, the bulk modulus was typically 6% from the measured one (167 crystals), and the shear modulus 4%, mostly too high (57)."}, "notes": ["The constants are the independent ones, in Voigt's notation, with x along a and y in the plane of a and b.", "The first three moduli are a polycrystal's, as Hill's means of Reuss's and Voigt's bounds, and they give the sound speeds and the Debye temperature. The hydrostatic bulk modulus is a single crystal's, in the limit of zero pressure. The minimum conductivity is Cahill's estimate of what vibrations alone would carry in the same solid fully disordered, at high temperature, and isn't the crystal's.", "An elastically stable crystal can still have unstable vibrations.", "The remaining notes are on the crystal's structure and ground state.", "A real form can lie above another if it is made at high pressure or temperature. DFT can also misrank two forms, as r²SCAN puts rutile above anatase, and hcp Co above bcc.", "The gap in r²SCAN is typically 20 to 30% too narrow, by our tests."], "caution": "The crystal's structure or ground state is in some doubt; see the notes after the results.", "structure": {"cell": {"a": 3.523, "c": 6.267}, "sites": [["Li", "2b", 0, 0, 0.25], ["Li", "4f", "1/3", "2/3", 0.5773], ["N", "2c", "1/3", "2/3", 0.25]], "relaxed_in": "r²SCAN", "starting_structure": "a calculated one from the Materials Project"}, "values": {"bulk_modulus_GPa": 71.4, "shear_modulus_GPa": 50.0, "young_modulus_GPa": 122, "poisson_ratio": 0.22, "elastically_stable": true, "elastic_constants_GPa": {"C11": 140, "C12": 53.4, "C13": 17.5, "C33": 186, "C44": 44.4}, "density_g_per_cm3": 1.72, "hydrostatic_bulk_modulus_GPa": 71.4, "bulk_modulus_bounds_GPa": [71.4, 71.4], "shear_modulus_bounds_GPa": [48.4, 51.6], "universal_anisotropy_index": 0.33, "bulk_over_shear_modulus": 1.43, "young_moduli_along_x_y_z_GPa": [119, 119, 183], "linear_compressibilities_along_x_y_z_per_TPa": [4.77, 4.77, 4.48], "longitudinal_sound_speed_km_per_s": 8.97, "transverse_sound_speed_km_per_s": 5.39, "mean_sound_speed_km_per_s": 5.97, "debye_temperature_K": 873, "minimum_lattice_thermal_conductivity_W_per_m_K": 2.7}, "measured": ["Measured on Li3N (alpha, hexagonal, P6/mmm): Debye temperature 670 K (single crystal, calorimetric, heat-pulse relaxation calorimetry).", "Measured on Li3N (P6/mmm): density 1.28 g/cm³.", "Measured on Li3N (P6/mmm): density 1.3 g/cm³."], "ground_state": {"method": "r²SCAN", "program": "dft", "energy_above_hull_meV_per_atom": 8, "magnetic_order": "none"}, "notes_on_the_results": {"notes": ["The remaining notes are on the crystal's structure and ground state.", "The crystal lies 8 meV per atom above another structure of this formula, a measured one (COD 4311893) in space group P6/mmm."]}, "run_times": {"this_property": ["r²SCAN relaxation in a fixed cell for the elastic constants, 2 runs (8 atoms, 320 k-points, 3 steps): 7 s each on 4 vCPUs (AMD EPYC).", "r²SCAN relaxation in a fixed cell for the elastic constants, 2 runs (8 atoms, 320 k-points, 4 steps): 6 to 7 s each on 16 vCPUs (AMD EPYC).", "Together these used 4.4 vCPU-minutes."]}}